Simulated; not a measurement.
{"formula": "Sc8GaAl2", "space_group": "Immm", "property": "plasma frequency and Fermi velocity", "method": {"name": "r²SCAN", "program": "The DFT code and BoltzTraP2 26.3.1", "known_error": "In our tests on 28 metals, its plasma frequencies missed the measured ones by 13% in the median and were mostly too high, most of all in the magnets Fe and FeSn, at 1.7 and 2.6 times the measured."}, "notes": ["BoltzTraP2 interpolated the bands from 1380 irreducible k-points. The sums over the Fermi surface are at 300 K, without spin–orbit coupling. The plasma frequency is Drude's, unscreened. All electrons are taken to have one mean free path λ, which isn't calculated. Correlations that make electrons heavier are left out.", "These are the figures of the magnetic order that is given, and can change much with that order.", "The remaining notes are on the crystal's structure and ground state.", "r²SCAN can give a metal moments that are too large, or that the real one lacks, and can choose the wrong order."], "structure": {"cell": {"a": 4.685, "b": 7.43, "c": 13.853}, "sites": [["Sc", "4g", 0, 0.2987, 0], ["Sc", "4i", 0, 0, 0.1498], ["Sc", "8l", 0, 0.2187, 0.347], ["Ga", "2b", 0, 0.5, 0.5], ["Al", "4j", 0.5, 0, 0.3075]], "relaxed_in": "r²SCAN", "starting_structure": "a calculated one from the Alexandria database"}, "values": {"plasma_frequency_eV": 1.25, "rms_fermi_velocity_1e5_m_per_s": 1.39, "resistivity_times_mean_free_path_1e-16_ohm_m2": 49.1, "lowest_plasma_frequency_eV": 0.92, "highest_plasma_frequency_eV": 1.48, "resistivity_times_mean_free_path_along_best_axis_1e-16_ohm_m2": 39.3, "resistivity_times_mean_free_path_along_worst_axis_1e-16_ohm_m2": 75.7}, "ground_state": {"method": "r²SCAN", "program": "dft", "energy_above_hull_meV_per_atom": 95, "magnetic_order": "antiferromagnetic"}, "notes_on_the_results": {"notes": ["The plasma frequency is 1.48 eV along b, 1.28 along a and 0.92 along c, with a root mean square of 1.25. On their own k-mesh, these sums have 0.68 states per eV and atom at the Fermi level.", "The resistivity times λ is 39.3 × 10⁻¹⁶ Ω m² along b, 44.6 along a and 75.7 along c, with a harmonic mean of 49.1."]}, "run_times": {"this_property": ["r²SCAN single point with band energies, 11 runs (22 atoms, 216 k-points, spin-polarised): from 43 s (bands at 42 k-points) to 4.8 min (bands at 320 k-points) on 16 vCPUs, summing to 30 min.", "BoltzTraP2, band interpolation and Boltzmann transport, 5 runs (22 atoms): from 4 s (26 bands, 42 irreducible k-points) to 18 s (30 bands, 1,380 irreducible k-points) on 4 vCPUs, summing to 39 s.", "Together these used 8.0 vCPU-hours."]}}